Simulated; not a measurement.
{"material": "amorphous Y₀.₈Al₀.₂O₁.₅ on Si", "family": "amorphous insulators on silicon, germanium and other cubic channels", "design": {"channel": "Si", "host": "Y", "guest": "Al", "share": 0.2, "nitrogen": 0}, "what": "one periodic stack of amorphous Y₀.₈Al₀.₂O₁.₅ and Si(001), with two interfaces", "formula": "Al9Y37O85Si88", "method": "A stack is periodic, with two abrupt interfaces on Si(001), and has no native oxide, interlayer, hydrogen or fixed charge. The insulator has just enough extra anions to take the electrons of the faces' cut bonds. The insulator was melted and quenched between the faces by the learned potential PET-MAD, with every mass set to 25 u, under restraints that keep the channel whole, its back bonds free of anions, the anions apart and the film unpolarised. Then r²SCAN relaxed it for up to about eight steps at one k-point, with the channel's inner planes held, and lined up the two sides by the potentials at their atoms. The insulator's edges are medians over 6 cells of the glass alone, which PET-MAD quenched and r²SCAN relaxed. They are from PBE0 with 1/ε∞ of exact exchange, in one snapshot of PET-MAD's zero-point and 300 K vibrations. The channel's edges are HSE06's at r²SCAN's lattice, with the valence edge raised as spin–orbit coupling raises r²SCAN's. The code is our DFT code, but for the channel's lattice and spin–orbit shift and the glass's ε∞, which are VASP's.", "check_against_measurements": {"summary": "This method failed its check, against internal photoemission from one group on 12 channels and photoemission from seven groups on silicon. Between channels, a change in the insulator's conduction edge over the channel's valence edge was 0.68 eV off (root mean square), where 0.5 was allowed and predicting no change gives 0.70. A change of insulator was 0.69 eV off for electrons, against 0.64, and 0.87 for holes, against 0.92. Without silica, both were about twice as far off as predicting no change. Against internal photoemission, the conduction edges of insulators other than silica lay 0.5 eV too low on silicon, on average, and 0.5 eV too high on germanium. Barriers for holes were 0.7 eV too high on average, and Al₂O₃'s and HfO₂'s on silicon 0.9 to 2.3 eV too high. Nine of the alloy channels weren't compared, SiGe among them. The channel's gap, which the barrier for electrons subtracts, is unchecked, as are the density, the permittivity and the bonds.", "properties": {}}, "caveats": ["The potential feels no long-range field, and it sets where the ions near the interface end up, and so the interface's dipole. Melting eight pairs again in r²SCAN moved their mean barriers by up to 0.7 eV, and the standard errors leave that out.", "A stack has a gap if r²SCAN gives it over 0.3 eV at its one k-point. The others are averaged in, and the mean is unsound if they are the majority.", "By our own rule, a cell is partly crystallised if its cations' strongest Bragg peak is over half a perfect crystal's. Glassy ones have 0.15 to 0.4 of it, and some lie between.", "The hybrid's gaps of these glasses can miss those of real films by about 2 eV either way. Silica's is 9.9 eV against a measured 8.9 (Afanas'ev and Stesmans, 2000)."], "against_photoemission": "This very pair wasn't compared. In the check's Y₂O₃ on Si, the insulator's conduction edge over the channel's valence edge is 0.13 eV below the median of 2 series of measurements (whose values span 0.4 eV), and the barrier for holes is 0.14 eV below the median of 2 series of measurements (whose values span 0.8 eV). This design may miss by another amount.", "this_stack": {"electron_barrier_ev": 2.612, "hole_barrier_ev": 2.368, "r2scan_gap_at_one_k_point_ev": 0.042}, "mean_of_all_stacks": {"electron_barrier_ev": 2.044, "hole_barrier_ev": 2.935, "percent_with_a_gap": 80.0}, "partly_crystallised": false, "strongest_bragg_peak_of_the_cations": 0.325, "mean_atom_of_the_channel_faces": {"bonds_to_insulator_anions": 1.875, "bonds_to_insulator_cations": 0.0, "bonds_along_the_face": 0.125, "share_with_under_four_bonds": 0.0}, "largest_force_left_ev_angstrom": 0.069, "quench_ps": 13.8, "structure_from_learned_potential": {"lattice_angstrom": [[10.88, 0.0, 0.0], [0.0, 10.88, 0.0], [0.0, 0.0, 31.773]], "sites_fractional": [["Si", 0.0296, 0.0291, 0.4281], ["Si", 0.2423, 0.23, 0.4316], ["Si", 0.984, 0.4771, 0.4296], ["Si", 0.278, 0.7695, 0.4304], ["Si", 0.4867, 0.973, 0.4283], ["Si", 0.7743, 0.2731, 0.4314], ["Si", 0.5244, 0.5382, 0.4274], ["Si", 0.7392, 0.7336, 0.4239], ["Si", 0.1291, 0.3701, 0.3878], ["Si", 0.3783, 0.1209, 0.3876], ["Si", 0.1326, 0.8781, 0.3874], ["Si", 0.3798, 0.6341, 0.3841], ["Si", 0.6286, 0.3803, 0.3884], ["Si", 0.88, 0.1316, 0.3868], ["Si", 0.6265, 0.8735, 0.3833], ["Si", 0.8801, 0.6188, 0.3848], ["Si", 0.0031, 0.2527, 0.3424], ["Si", 0.253, 0.0016, 0.3427], ["Si", 0.0034, 0.7526, 0.3439], ["Si", 0.2512, 0.5004, 0.3442], ["Si", 0.5018, 0.2519, 0.345], ["Si", 0.754, 0.0037, 0.3435], ["Si", 0.5022, 0.7528, 0.3402], ["Si", 0.7503, 0.4996, 0.3422], ["Si", 0.125, 0.125, 0.2996], ["Si", 0.375, 0.375, 0.2996], ["Si", 0.125, 0.625, 0.2996], ["Si", 0.375, 0.875, 0.2996], ["Si", 0.625, 0.125, 0.2996], ["Si", 0.875, 0.375, 0.2996], ["Si", 0.625, 0.625, 0.2996], ["Si", 0.875, 0.875, 0.2996], ["Si", 0.0, 0.0, 0.2568], ["Si", 0.25, 0.25, 0.2568], ["Si", 0.0, 0.5, 0.2568], ["Si", 0.25, 0.75, 0.2568], ["Si", 0.5, 0.0, 0.2568], ["Si", 0.75, 0.25, 0.2568], ["Si", 0.5, 0.5, 0.2568], ["Si", 0.75, 0.75, 0.2568], ["Si", 0.125, 0.375, 0.214], ["Si", 0.375, 0.125, 0.214], ["Si", 0.125, 0.875, 0.214], ["Si", 0.375, 0.625, 0.214], ["Si", 0.625, 0.375, 0.214], ["Si", 0.875, 0.125, 0.214], ["Si", 0.625, 0.875, 0.214], ["Si", 0.875, 0.625, 0.214], ["Si", 0.0, 0.25, 0.1712], ["Si", 0.25, 0.0, 0.1712], ["Si", 0.0, 0.75, 0.1712], ["Si", 0.25, 0.5, 0.1712], ["Si", 0.5, 0.25, 0.1712], ["Si", 0.75, 0.0, 0.1712], ["Si", 0.5, 0.75, 0.1712], ["Si", 0.75, 0.5, 0.1712], ["Si", 0.125, 0.125, 0.1284], ["Si", 0.375, 0.375, 0.1284], ["Si", 0.125, 0.625, 0.1284], ["Si", 0.375, 0.875, 0.1284], ["Si", 0.625, 0.125, 0.1284], ["Si", 0.875, 0.375, 0.1284], ["Si", 0.625, 0.625, 0.1284], ["Si", 0.875, 0.875, 0.1284], ["Si", 0.0001, 0.0003, 0.083], ["Si", 0.2489, 0.2468, 0.0872], ["Si", 0.0007, 0.5036, 0.0867], ["Si", 0.2472, 0.7494, 0.0834], ["Si", 0.5006, 0.0017, 0.0857], ["Si", 0.7483, 0.2482, 0.0844], ["Si", 0.5006, 0.5064, 0.0841], ["Si", 0.7497, 0.7468, 0.0841], ["Si", 0.1227, 0.3721, 0.0466], ["Si", 0.371, 0.1242, 0.0437], ["Si", 0.1231, 0.8726, 0.0382], ["Si", 0.3722, 0.6261, 0.0388], ["Si", 0.6294, 0.3815, 0.042], ["Si", 0.8697, 0.1227, 0.0391], ["Si", 0.6212, 0.8745, 0.0426], ["Si", 0.8788, 0.6211, 0.0408], ["Si", 0.9655, 0.2886, 0.0039], ["Si", 0.2668, 0.9866, 0.9964], ["Si", 0.976, 0.7647, 0.9934], ["Si", 0.2613, 0.4707, 0.0005], ["Si", 0.4771, 0.2745, 0.0046], ["Si", 0.7623, 0.9733, 0.9961], ["Si", 0.4768, 0.7777, 0.9965], ["Si", 0.8036, 0.4516, 0.0004], ["O", 0.5973, 0.6439, 0.5786], ["O", 0.207, 0.4035, 0.6204], ["O", 0.6728, 0.9862, 0.7341], ["Y", 0.3605, 0.3854, 0.6714], ["O", 0.8905, 0.1981, 0.6678], ["Y", 0.6241, 0.4022, 0.8222], ["O", 0.3972, 0.4396, 0.5495], ["O", 0.3032, 0.6659, 0.7937], ["Y", 0.2504, 0.9261, 0.6049], ["O", 0.7647, 0.5995, 0.7206], ["Y", 0.7546, 0.9948, 0.4954], ["O", 0.4668, 0.2986, 0.6225], ["O", 0.7881, 0.7847, 0.7741], ["O", 0.2553, 0.1489, 0.6332], ["O", 0.0824, 0.4678, 0.7896], ["O", 0.0671, 0.8748, 0.544], ["O", 0.9703, 0.9724, 0.4712], ["Y", 0.1187, 0.1609, 0.9075], ["O", 0.5917, 0.7806, 0.678], ["Y", 0.0173, 0.7503, 0.4915], ["Y", 0.5746, 0.593, 0.7083], ["Y", 0.0056, 0.742, 0.593], ["Y", 0.6695, 0.9092, 0.8005], ["Y", 0.4548, 0.9689, 0.5358], ["O", 0.6868, 0.4271, 0.5355], ["O", 0.7061, 0.2493, 0.7828], ["O", 0.2904, 0.1634, 0.8669], ["O", 0.492, 0.1759, 0.5434], ["Al", 0.1909, 0.7806, 0.7987], ["Y", 0.3253, 0.6286, 0.5948], ["O", 0.7163, 0.2151, 0.474], ["Y", 0.8141, 0.1321, 0.7322], ["O", 0.0445, 0.5415, 0.4699], ["O", 0.1551, 0.5848, 0.5561], ["O", 0.4346, 0.2928, 0.8009], ["Y", 0.8896, 0.5573, 0.6684], ["O", 0.0109, 0.7152, 0.9469], ["O", 0.6638, 0.2226, 0.6931], ["O", 0.1513, 0.1234, 0.709], ["O", 0.0218, 0.1906, 0.5902], ["O", 0.2071, 0.0506, 0.9561], ["Y", 0.903, 0.6267, 0.7777], ["O", 0.8815, 0.0566, 0.8027], ["O", 0.8606, 0.0936, 0.5418], ["O", 0.2301, 0.8581, 0.8471], ["O", 0.5279, 0.3139, 0.8762], ["O", 0.1449, 0.3426, 0.5364], ["Y", 0.5836, 0.4528, 0.5986], ["Y", 0.7032, 0.6583, 0.5227], ["O", 0.0148, 0.2788, 0.9553], ["O", 0.4731, 0.0159, 0.7828], ["O", 0.0358, 0.7523, 0.8114], ["O", 0.0177, 0.0054, 0.8802], ["O", 0.4781, 0.4168, 0.7265], ["Y", 0.3346, 0.4609, 0.7778], ["O", 0.8406, 0.7374, 0.635], ["O", 0.0444, 0.3383, 0.8705], ["O", 0.9538, 0.4447, 0.599], ["Y", 0.5351, 0.3209, 0.5018], ["O", 0.3726, 0.8833, 0.9841], ["O", 0.1324, 0.1297, 0.4493], ["Y", 0.5306, 0.2023, 0.7498], ["Al", 0.1241, 0.4606, 0.8443], ["O", 0.1808, 0.7265, 0.6311], ["Al", 0.1039, 0.4433, 0.5784], ["O", 0.7199, 0.4511, 0.6522], ["O", 0.3139, 0.295, 0.4699], ["O", 0.0748, 0.5863, 0.8741], ["O", 0.3703, 0.3713, 0.9886], ["Y", 0.0088, 0.4887, 0.9288], ["O", 0.5548, 0.0142, 0.4711], ["O", 0.3802, 0.8746, 0.4453], ["O", 0.7058, 0.0023, 0.9503], ["Y", 0.3157, 0.2511, 0.5739], ["Y", 0.5657, 0.1262, 0.6345], ["Al", 0.462, 0.6985, 0.8044], ["Y", 0.4761, 0.9081, 0.7175], ["O", 0.8695, 0.8699, 0.9876], ["O", 0.2796, 0.4208, 0.8454], ["O", 0.7196, 0.9845, 0.64], ["O", 0.457, 0.4964, 0.4698], ["O", 0.5488, 0.7389, 0.9549], ["O", 0.5164, 0.7525, 0.756], ["Y", 0.6309, 0.821, 0.6117], ["Y", 0.2495, 0.4877, 0.4989], ["O", 0.2983, 0.9212, 0.6758], ["O", 0.8803, 0.3746, 0.4456], ["O", 0.2631, 0.0581, 0.5487], ["O", 0.5362, 0.0201, 0.8846], ["O", 0.8137, 0.483, 0.9508], ["Y", 0.792, 0.8237, 0.7055], ["Y", 0.0599, 0.7928, 0.8787], ["O", 0.9974, 0.2395, 0.7644], ["O", 0.9435, 0.9662, 0.7177], ["O", 0.5198, 0.8032, 0.8422], ["O", 0.0428, 0.9274, 0.6293], ["Al", 0.2825, 0.0817, 0.6823], ["O", 0.2212, 0.7043, 0.4713], ["Y", 0.8518, 0.3061, 0.5569], ["O", 0.5505, 0.2114, 0.968], ["Al", 0.3788, 0.2944, 0.8539], ["O", 0.984, 0.6952, 0.7129], ["O", 0.9923, 0.4092, 0.6984], ["O", 0.8139, 0.4702, 0.8186], ["Al", 0.7617, 0.2965, 0.6577], ["O", 0.1913, 0.8836, 0.7562], ["O", 0.7288, 0.2442, 0.6055], ["Y", 0.0802, 0.2603, 0.6546], ["Y", 0.8892, 0.0511, 0.6159], ["Y", 0.0721, 0.0748, 0.5294], ["O", 0.4794, 0.9708, 0.6053], ["O", 0.4473, 0.5511, 0.6479], ["Y", 0.0638, 0.0385, 0.7657], ["O", 0.1824, 0.5074, 0.9606], ["O", 0.7794, 0.8967, 0.8637], ["O", 0.4347, 0.1176, 0.6956], ["O", 0.8109, 0.1734, 0.8744], ["Al", 0.0742, 0.3714, 0.7439], ["Y", 0.3839, 0.9894, 0.8434], ["Y", 0.1073, 0.8365, 0.691], ["O", 0.8004, 0.7935, 0.466], ["O", 0.2259, 0.3732, 0.7248], ["Al", 0.871, 0.0287, 0.858], ["O", 0.3574, 0.8007, 0.5648], ["Y", 0.6352, 0.1724, 0.9105], ["Y", 0.8936, 0.2874, 0.8224], ["O", 0.8918, 0.6807, 0.5374], ["Y", 0.6233, 0.8548, 0.9049], ["O", 0.6369, 0.6337, 0.4452], ["O", 0.5137, 0.5479, 0.8031], ["O", 0.6556, 0.8731, 0.5386]]}, "structure_after_r2scan": {"lattice_angstrom": [[10.88, 0.0, 0.0], [0.0, 10.88, 0.0], [0.0, 0.0, 31.773]], "sites_fractional": [["Si", 0.0249, 0.0311, 0.4302], ["Si", 0.2388, 0.2306, 0.4304], ["Si", 0.9829, 0.4716, 0.4286], ["Si", 0.277, 0.7673, 0.4299], ["Si", 0.4832, 0.9716, 0.4271], ["Si", 0.7725, 0.2691, 0.4317], ["Si", 0.5211, 0.5375, 0.4272], ["Si", 0.7356, 0.7322, 0.4237], ["Si", 0.128, 0.3692, 0.3861], ["Si", 0.3761, 0.1206, 0.3868], ["Si", 0.1277, 0.8775, 0.3888], ["Si", 0.3787, 0.6333, 0.3832], ["Si", 0.6258, 0.3775, 0.389], ["Si", 0.8777, 0.1294, 0.3866], ["Si", 0.6247, 0.8723, 0.3828], ["Si", 0.8789, 0.6181, 0.3849], ["Si", 0.0011, 0.2509, 0.3421], ["Si", 0.2501, 0.9996, 0.3431], ["Si", 0.0023, 0.7517, 0.3441], ["Si", 0.2504, 0.5, 0.3436], ["Si", 0.5007, 0.2507, 0.3446], ["Si", 0.7527, 0.0025, 0.3432], ["Si", 0.5012, 0.7517, 0.3398], ["Si", 0.7487, 0.4978, 0.3428], ["Si", 0.125, 0.125, 0.2996], ["Si", 0.375, 0.375, 0.2996], ["Si", 0.125, 0.625, 0.2996], ["Si", 0.375, 0.875, 0.2996], ["Si", 0.625, 0.125, 0.2996], ["Si", 0.875, 0.375, 0.2996], ["Si", 0.625, 0.625, 0.2996], ["Si", 0.875, 0.875, 0.2996], ["Si", 0.0, 0.0, 0.2568], ["Si", 0.25, 0.25, 0.2568], ["Si", 0.0, 0.5, 0.2568], ["Si", 0.25, 0.75, 0.2568], ["Si", 0.5, 0.0, 0.2568], ["Si", 0.75, 0.25, 0.2568], ["Si", 0.5, 0.5, 0.2568], ["Si", 0.75, 0.75, 0.2568], ["Si", 0.125, 0.375, 0.214], ["Si", 0.375, 0.125, 0.214], ["Si", 0.125, 0.875, 0.214], ["Si", 0.375, 0.625, 0.214], ["Si", 0.625, 0.375, 0.214], ["Si", 0.875, 0.125, 0.214], ["Si", 0.625, 0.875, 0.214], ["Si", 0.875, 0.625, 0.214], ["Si", 0.0, 0.25, 0.1712], ["Si", 0.25, 0.0, 0.1712], ["Si", 0.0, 0.75, 0.1712], ["Si", 0.25, 0.5, 0.1712], ["Si", 0.5, 0.25, 0.1712], ["Si", 0.75, 0.0, 0.1712], ["Si", 0.5, 0.75, 0.1712], ["Si", 0.75, 0.5, 0.1712], ["Si", 0.125, 0.125, 0.1284], ["Si", 0.375, 0.375, 0.1284], ["Si", 0.125, 0.625, 0.1284], ["Si", 0.375, 0.875, 0.1284], ["Si", 0.625, 0.125, 0.1284], ["Si", 0.875, 0.375, 0.1284], ["Si", 0.625, 0.625, 0.1284], ["Si", 0.875, 0.875, 0.1284], ["Si", 0.9976, 0.0009, 0.083], ["Si", 0.2495, 0.2466, 0.0871], ["Si", 0.0011, 0.5043, 0.0867], ["Si", 0.2462, 0.7505, 0.0838], ["Si", 0.4994, 0.0017, 0.0855], ["Si", 0.7473, 0.248, 0.0849], ["Si", 0.4995, 0.5066, 0.0847], ["Si", 0.749, 0.7472, 0.0844], ["Si", 0.121, 0.3703, 0.0473], ["Si", 0.3699, 0.1233, 0.0435], ["Si", 0.1203, 0.8725, 0.0393], ["Si", 0.3702, 0.6253, 0.0403], ["Si", 0.6296, 0.3831, 0.0437], ["Si", 0.8656, 0.1216, 0.0392], ["Si", 0.6195, 0.873, 0.0432], ["Si", 0.8766, 0.621, 0.0416], ["Si", 0.9627, 0.2874, 0.0051], ["Si", 0.2625, 0.9855, 0.9968], ["Si", 0.9742, 0.7645, 0.9944], ["Si", 0.2612, 0.4692, 0.0014], ["Si", 0.4789, 0.2756, 0.0057], ["Si", 0.7582, 0.9705, 0.996], ["Si", 0.4731, 0.7763, 0.9977], ["Si", 0.8022, 0.4509, 0.0018], ["O", 0.6237, 0.638, 0.5848], ["O", 0.1995, 0.4095, 0.6219], ["O", 0.6512, 0.9884, 0.7333], ["Y", 0.352, 0.372, 0.6725], ["O", 0.8755, 0.1944, 0.6704], ["Y", 0.6109, 0.3977, 0.8235], ["O", 0.3956, 0.4401, 0.5506], ["O", 0.295, 0.667, 0.7904], ["Y", 0.2584, 0.9175, 0.6066], ["O", 0.7611, 0.6203, 0.7161], ["Y", 0.7475, 0.9906, 0.4965], ["O", 0.4604, 0.2905, 0.6221], ["O", 0.7906, 0.7934, 0.7708], ["O", 0.2424, 0.1585, 0.6349], ["O", 0.0684, 0.4591, 0.7911], ["O", 0.0826, 0.8446, 0.5339], ["O", 0.9611, 0.9825, 0.4735], ["Y", 0.1049, 0.1544, 0.9073], ["O", 0.5637, 0.7791, 0.6762], ["Y", 0.0093, 0.7379, 0.4856], ["Y", 0.5711, 0.5846, 0.7032], ["Y", 0.012, 0.7372, 0.5873], ["Y", 0.6569, 0.8971, 0.7988], ["Y", 0.4434, 0.9807, 0.5318], ["O", 0.6803, 0.4231, 0.5359], ["O", 0.6933, 0.244, 0.7841], ["O", 0.2752, 0.1589, 0.8668], ["O", 0.4779, 0.1772, 0.5379], ["Al", 0.1782, 0.7764, 0.7972], ["Y", 0.3138, 0.6106, 0.5982], ["O", 0.7192, 0.2125, 0.4754], ["Y", 0.7996, 0.1318, 0.7346], ["O", 0.0448, 0.5316, 0.4695], ["O", 0.1474, 0.5811, 0.5568], ["O", 0.4216, 0.2889, 0.801], ["Y", 0.8934, 0.5584, 0.6698], ["O", 0.0083, 0.7127, 0.9482], ["O", 0.6511, 0.2247, 0.6955], ["O", 0.1339, 0.1248, 0.7085], ["O", 0.9975, 0.1938, 0.593], ["O", 0.2001, 0.0458, 0.9563], ["Y", 0.8964, 0.6271, 0.7769], ["O", 0.8699, 0.0499, 0.8009], ["O", 0.8423, 0.0758, 0.548], ["O", 0.2202, 0.8522, 0.8458], ["O", 0.514, 0.3045, 0.8766], ["O", 0.1451, 0.3401, 0.5386], ["Y", 0.5814, 0.4443, 0.5993], ["Y", 0.6978, 0.6553, 0.5244], ["O", 0.0112, 0.2767, 0.9565], ["O", 0.4561, 0.0099, 0.7835], ["O", 0.0257, 0.7471, 0.8127], ["O", 0.0037, 0.9981, 0.8797], ["O", 0.4667, 0.4204, 0.727], ["Y", 0.3228, 0.4592, 0.7777], ["O", 0.9023, 0.7547, 0.6473], ["O", 0.0327, 0.3329, 0.8716], ["O", 0.9462, 0.4439, 0.6001], ["Y", 0.5326, 0.3257, 0.5006], ["O", 0.3686, 0.8815, 0.9858], ["O", 0.1316, 0.1302, 0.4464], ["Y", 0.5179, 0.1925, 0.752], ["Al", 0.1122, 0.454, 0.8451], ["O", 0.176, 0.7284, 0.6303], ["Al", 0.0958, 0.4397, 0.5791], ["O", 0.7104, 0.4543, 0.6567], ["O", 0.3076, 0.2992, 0.4684], ["O", 0.0664, 0.5808, 0.8751], ["O", 0.3708, 0.3707, 0.9898], ["Y", 0.0056, 0.486, 0.9306], ["O", 0.5514, 0.0183, 0.4692], ["O", 0.3775, 0.8739, 0.4457], ["O", 0.6992, 0.9958, 0.9504], ["Y", 0.31, 0.2466, 0.5737], ["Y", 0.5586, 0.1238, 0.6394], ["Al", 0.4521, 0.6947, 0.8048], ["Y", 0.4517, 0.9004, 0.7205], ["O", 0.869, 0.8706, 0.9886], ["O", 0.2677, 0.4168, 0.8457], ["O", 0.7004, 0.9662, 0.6379], ["O", 0.4533, 0.4987, 0.4699], ["O", 0.5431, 0.735, 0.9561], ["O", 0.521, 0.7508, 0.7585], ["Y", 0.5773, 0.822, 0.6071], ["Y", 0.2457, 0.4848, 0.4996], ["O", 0.2792, 0.9213, 0.6764], ["O", 0.8779, 0.3719, 0.4442], ["O", 0.2551, 0.0496, 0.5496], ["O", 0.516, 0.0145, 0.8886], ["O", 0.8104, 0.4808, 0.9522], ["Y", 0.7651, 0.8291, 0.702], ["Y", 0.0541, 0.7877, 0.879], ["O", 0.9834, 0.2344, 0.7649], ["O", 0.9293, 0.9606, 0.7107], ["O", 0.5061, 0.8008, 0.8429], ["O", 0.0456, 0.943, 0.607], ["Al", 0.2652, 0.0817, 0.6825], ["O", 0.2219, 0.6944, 0.4694], ["Y", 0.8439, 0.2936, 0.5594], ["O", 0.5584, 0.2163, 0.9698], ["Al", 0.365, 0.2891, 0.8539], ["O", 0.0115, 0.6581, 0.7198], ["O", 0.975, 0.4002, 0.6997], ["O", 0.7997, 0.467, 0.8175], ["Al", 0.7524, 0.2997, 0.6612], ["O", 0.1751, 0.8779, 0.7543], ["O", 0.7155, 0.2493, 0.6089], ["Y", 0.0658, 0.2625, 0.6551], ["Y", 0.876, 0.0423, 0.6218], ["Y", 0.0564, 0.0426, 0.5409], ["O", 0.4576, 0.9928, 0.6026], ["O", 0.4416, 0.5384, 0.6468], ["Y", 0.0479, 0.0308, 0.762], ["O", 0.1809, 0.5059, 0.9618], ["O", 0.7606, 0.8955, 0.8621], ["O", 0.4181, 0.1162, 0.6967], ["O", 0.7988, 0.1672, 0.8733], ["Al", 0.0617, 0.3664, 0.7447], ["Y", 0.3706, 0.9845, 0.8447], ["Y", 0.0836, 0.8135, 0.6891], ["O", 0.7967, 0.794, 0.4653], ["O", 0.2132, 0.3697, 0.7249], ["Al", 0.8585, 0.0226, 0.8562], ["O", 0.3838, 0.7845, 0.5749], ["Y", 0.6247, 0.1649, 0.9103], ["Y", 0.8828, 0.2863, 0.8228], ["O", 0.8866, 0.6781, 0.5353], ["Y", 0.6092, 0.8497, 0.9044], ["O", 0.6338, 0.6324, 0.4444], ["O", 0.4974, 0.5434, 0.8076], ["O", 0.6343, 0.8675, 0.5365]]}, "definitions": "The barrier for holes is the channel's valence edge less the insulator's, and that for electrons is the insulator's conduction edge less the channel's. By our own rule, the glass's valence edge passes over one filled level for every 20 anions, which in oxides usually puts it 0.2 to 0.7 eV under the highest, and with nitrogen can put it further. Its conduction edge passes over up to as many empty levels that are spread over fewer than ten atoms.", "run_times": ["r²SCAN and HSE06 on the channel's crystal in our DFT code (8 atoms): 26 s on 16 vCPUs (Intel Xeon).", "melt, quench and vibrations of the glass with PET-MAD, 6 runs (100 atoms): 1,628 to 1,835 s each on 4 vCPUs (AMD EPYC, Intel Xeon).", "r²SCAN relaxation of the glass in our DFT code, 6 runs (100 atoms): 88 to 340 s each on 16 vCPUs (AMD EPYC, Intel Xeon).", "levels of the glass in our DFT code, once with HSE06 and twice with dielectric-dependent PBE0, 6 runs (100 atoms): 212 to 380 s each on 16 vCPUs (AMD EPYC, Intel Xeon).", "melt and quench of the insulator on the channel with PET-MAD, 10 runs (219 atoms): 498 to 783 s each on 16 vCPUs (Intel Xeon).", "r²SCAN relaxation of the stack in our DFT code, 10 runs (219 atoms): 92 to 165 s each on 16 vCPUs (AMD EPYC, Intel Xeon)."]}